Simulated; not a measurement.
{"series": "Co(NO)* → Co* + NO* on CoSi(100)", "what_changes": "the layer that covers the face", "about": "These values are gathered from the members' own records, and the series may have further members that aren't given here. A pair of members is compared in the methods that have both. The methods disagree on it if two put it in opposite orders, each by more than any stated margin, and it's otherwise too close to tell if one is within that margin. Signs are counted likewise. A percentage is null where the mean size is within the margin. Agreement between methods doesn't show that they're right.", "quantities": [{"quantity": "the top above the reactants, in eV", "methods_and_checks": ["Plane-wave PAW DFT. rev-vdW-DF2 made the structures and vibrations, from starts that learned potentials proposed, and r²SCAN+rVV10, optB88-vdW and RPBE are single points on those structures. optB88-vdW is close kin to rev-vdW-DF2, so their agreement shows little. RPBE has no dispersion, so it binds large fragments too weakly, to the slab and to each other. A star marks what is adsorbed. Energies are electronic, with no zero-point energy unless they say so. PET-MAD ran with D3 dispersion. A covered cell keeps its whole layer, and no barrier to getting through that is counted. Against 15 barriers of small molecules on Ru, Rh, Ir and NiAl, derived from measurements (three are those of functionals that match molecular beams, one of them RPBE), the mean absolute error was 0.41 eV (46% of the mean size) in rev-vdW-DF2, 0.50 (55%) in r²SCAN+rVV10, 0.35 (39%) in optB88-vdW and 0.16 (18%) in RPBE. On average rev-vdW-DF2 put the 7 from the gas 0.56 eV (77%) too low, the 5 splittings on the surface 0.29 eV (31%) too low and the 3 recombinations 0.28 eV (22%) too high. In rev-vdW-DF2, 29 differences between them of over 0.2 eV (0.87 on average) were 58% off, and 86% had the right sign. So rev-vdW-DF2 missed our pass mark (0.2 eV and 25%, with differences under 50% off and 85% right in sign). RPBE met it. Trends between faces are barely tested. No measured case had a halogen, a precursor or a large ligand, or was on Mo or a silicide. That check is of clean faces. Among spectators only two values were checked, water's binding among O on Ru and CO's barrier to burning among O on Rh (with 0.44 of a layer, against the measured 0.5), and the mean absolute error was 0.18 eV (20% of the mean size) in rev-vdW-DF2, 0.33 (37%) in r²SCAN+rVV10, 0.18 (21%) in optB88-vdW and 0.27 (30%) in RPBE. These are too few for a pass."], "members": [{"member": "none", "rev-vdW-DF2": 0.75, "r²SCAN+rVV10": 0.84, "optB88-vdW": 0.72, "RPBE": 0.66}, {"member": "Si*, 18 in the cell, or 15.4 a nm²", "note": "Its own record lists doubts. ", "rev-vdW-DF2": 0.84, "r²SCAN+rVV10": 0.89, "optB88-vdW": 0.87, "RPBE": 0.83}], "agreement": {"margin": 0.05, "all methods but RPBE": {"on_each_member's_sign": {"agree": 2, "disagree": 0}, "on_each_pair's_order": {"agree": 0, "disagree": 0, "too_close_to_tell": 1}}, "all methods": {"on_each_member's_sign": {"agree": 2, "disagree": 0}, "on_each_pair's_order": {"agree": 0, "disagree": 0, "too_close_to_tell": 1}}, "r²SCAN+rVV10 against rev-vdW-DF2": {"on_each_member's_sign": {"agree": 2, "disagree": 0}, "on_each_pair's_order": {"agree": 0, "disagree": 0, "too_close_to_tell": 1}, "mean_difference": 0.07, "mean_absolute_difference_as_percent_of_the_mean_size": 8.8, "mean_absolute_difference_in_changes_between_members_as_percent_of_their_mean_size": 44.4}, "optB88-vdW against rev-vdW-DF2": {"on_each_member's_sign": {"agree": 2, "disagree": 0}, "on_each_pair's_order": {"agree": 1, "disagree": 0}, "mean_difference": 0.0, "mean_absolute_difference_as_percent_of_the_mean_size": 3.8, "mean_absolute_difference_in_changes_between_members_as_percent_of_their_mean_size": 66.7}, "RPBE against rev-vdW-DF2": {"on_each_member's_sign": {"agree": 2, "disagree": 0}, "on_each_pair's_order": {"agree": 1, "disagree": 0}, "mean_difference": -0.05, "mean_absolute_difference_as_percent_of_the_mean_size": 6.3, "mean_absolute_difference_in_changes_between_members_as_percent_of_their_mean_size": 88.9}}}]}